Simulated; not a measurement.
{"material": "amorphous SiO₂/largely crystalline HfO₂ with an oxide layer of Al, at 3.6×10¹⁴ cations/cm²", "family": "thinner and thicker dipole layers between amorphous silica and largely crystalline hafnia", "design": {"dopant": "Al", "codopant": null, "share": 50, "cations": 4}, "added_cations_1e14_per_cm2": {"Al": 3.63}, "method": "Learned potentials made this structure. NEP89 quenched the two films, and PET-MAD relaxed them, and then, with every mass set to 25 u, melted the middle of the stack at 5000 K, held it at 3200 K for 4.5 ps, cooled it to 1400 K in 9 ps and then to 100 K, and relaxed it. r²SCAN at 500 eV (PAW, Γ point, dipole correction) then relaxed it for up to 12 steps, towards 0.12 eV/Å. Atoms tagged 0 stayed where the potentials put them, and those tagged 2 moved as one body. The undoped stacks' and crystalline oxides' values were calculated beforehand in the DFT code, with the same PAW files. A threshold shift is the vacuum step of a blank, which is the same stack with a layer of HfO₂, less this stack's. The blank's layer has as many cations as this one. What HSE06 adds to the blank is taken from a blank with eight. No cell was tested for whether bonds still join the silica to the hafnia.", "check_against_measurements": "At this dose the method failed its check. With La, Al and Y, mean shifts from the blank were 0.165 V off, where predicting no shift gives 0.166, though the three came out in the measured order. From the stack with no layer, which wasn't the check's zero, they were 0.05 V off. The measured values were interpolated or scaled from other doses, and the other elements and quantities are unchecked at this one. Measured with Al alone, in other stacks: +40 mV for each 10¹⁴/cm² (Suarez-Segovia et al., IEEE Electron Device Letters), and +0.12 V for 0.56 nm of its oxide (Zheng et al., IEEE Transactions on Electron Devices, 2022).", "limits": "There is no silicon channel, gate metal or fixed charge, and the layer was put at the interface by hand. The potentials have no explicit long-range electrostatics. PET-MAD's energies favour large dipoles more than r²SCAN's do, so it probably exaggerates differences between layers. The slab's free faces can set its gap. The melt's height is fixed by an assumed volume for each oxide, which the added thickness mostly repeats.", "note": "This is one small glass. Its step scatters from glass to glass by 0.6 to 1.2 V, depending on the layer, so only the mean of many is a prediction. A state's shares are as the DFT code divides it among the atoms, and another division would give other shares.", "zero_of_the_shifts": "The blank only adds HfO₂ to HfO₂, which should shift nothing, yet its vacuum step lies 0.21 ± 0.05 V from that of the stack with no layer, for an unknown cause. So the zero of these shifts is unsure by about that much, and those from the blank were mostly more negative than the measured ones.", "threshold_shift_of_all_cells_V": {"mean": 0.254, "standard_error": 0.081, "cells": 128, "mean_from_the_stack_with_no_layer": 0.468}, "r2SCAN": {"vacuum_step_hafnia_less_silica_eV": -2.318, "slab_gap_eV": 4.011, "highest_filled_state_shares": {"Si": 0.01, "O": 0.95, "Hf": 0.02, "Al": 0.02}, "lowest_empty_state_shares": {"Si": 0.0, "O": 0.4, "Hf": 0.6, "Al": 0.0}, "threshold_shift_V": 0.741, "largest_force_left_eV_per_angstrom": 0.089, "dopants": {"Al": {"effective_coordination_number": 4.13, "oxygen_bond_angstrom": 1.776, "share_of_its_oxygens_on_Si": 0.41, "share_of_its_oxygens_on_Hf": 0.71}}, "Si_O_Si_bridges": 42, "oxygens_on_one_Si": 12, "O_O_bonds": 0}, "structure_from_the_learned_potentials": {"cell_angstrom": [10.5, 10.5, 28.0], "elements": "Si O O O O Si O Si O O O O O O O O Si O O O O Si Si O Si Si Si Si O O O O O O O O O Si O O O Si Si O O O Si O Si Si Si Si O O Si O O O O O O O Si Si O O Si Si O Si O O O O O O O Hf O O O O O O Hf Hf Hf Hf Hf Hf Hf O O Hf Hf Hf Hf Hf Hf Hf Hf Hf Hf O O O O O Hf O O O Hf O O Hf O O O O O O O O O O O O O Hf O O Hf O O O O O Hf O O O O O Al O O Al O O Al O Al O", "tags": "0000011001100101111111111000100010000001101111100111010010010100111111102211121211121211122221211111122122122111212211122212221222112222111221121111111111", "positions_angstrom": [[9.438, 1.567, 7.589], [3.667, 6.087, 7.748], [10.252, 8.343, 5.968], [7.912, 2.169, 7.742], [0.241, 3.894, 8.87], [10.477, 8.476, 12.407], [1.717, 5.548, 13.514], [0.986, 3.529, 7.497], [6.335, 0.138, 7.503], [6.943, 5.647, 11.608], [9.26, 9.406, 12.886], [3.45, 8.221, 9.272], [4.907, 9.695, 5.612], [1.721, 2.283, 10.428], [9.073, 8.654, 8.468], [0.736, 2.859, 12.852], [2.168, 5.536, 11.966], [7.731, 0.596, 11.332], [0.991, 5.573, 10.834], [3.224, 3.535, 16.854], [5.595, 7.941, 11.951], [6.348, 6.95, 10.913], [8.193, 0.147, 12.838], [2.329, 7.94, 14.973], [10.237, 5.004, 9.969], [6.342, 1.71, 7.859], [2.511, 9.424, 8.682], [1.383, 8.343, 6.172], [9.05, 1.359, 13.567], [2.467, 2.821, 7.619], [5.47, 8.047, 7.552], [5.261, 2.635, 7.042], [3.818, 9.821, 11.655], [9.355, 0.16, 6.808], [1.267, 4.969, 6.823], [10.402, 2.577, 6.733], [9.43, 6.233, 9.208], [3.481, 10.419, 6.023], [10.253, 1.352, 8.983], [1.692, 10.242, 9.768], [5.407, 6.498, 9.682], [2.72, 5.62, 6.502], [4.066, 0.583, 12.602], [7.034, 3.123, 11.319], [5.996, 1.68, 9.465], [6.0, 5.488, 15.337], [2.092, 2.794, 11.917], [7.583, 8.795, 6.223], [6.082, 9.27, 6.688], [6.521, 1.66, 11.0], [8.896, 7.325, 14.586], [9.061, 7.702, 9.745], [2.229, 6.995, 5.738], [1.496, 8.798, 12.677], [9.071, 9.065, 6.879], [2.196, 9.582, 5.453], [0.194, 0.654, 11.675], [1.453, 8.596, 7.778], [3.56, 4.339, 5.835], [7.588, 7.834, 10.359], [3.37, 10.364, 7.664], [10.157, 8.063, 10.89], [4.518, 7.212, 8.561], [3.714, 2.834, 6.522], [6.914, 10.118, 13.638], [9.229, 4.382, 11.07], [0.147, 1.378, 13.184], [7.844, 4.35, 11.931], [2.938, 1.698, 12.686], [0.777, 0.996, 10.186], [2.938, 4.13, 11.765], [3.457, 1.497, 5.592], [0.258, 9.864, 20.52], [3.763, 2.09, 20.729], [6.897, 8.554, 16.843], [0.439, 3.448, 16.802], [4.972, 7.986, 14.394], [7.261, 0.618, 22.109], [5.514, 3.759, 18.827], [7.257, 9.864, 20.522], [0.942, 0.675, 14.434], [6.786, 6.234, 17.718], [1.965, 3.402, 18.941], [5.509, 7.025, 22.54], [7.323, 4.481, 18.387], [3.761, 0.616, 22.108], [9.325, 2.269, 17.166], [7.032, 9.896, 18.357], [2.268, 7.545, 17.265], [2.009, 8.455, 21.005], [9.01, 3.208, 21.025], [9.008, 4.582, 22.494], [2.011, 1.768, 22.544], [8.512, 7.279, 17.294], [5.51, 8.455, 21.005], [0.133, 9.942, 18.351], [3.487, 8.28, 12.848], [2.333, 10.102, 15.403], [5.45, 7.146, 16.162], [3.705, 4.636, 18.324], [3.962, 10.13, 18.391], [7.259, 5.874, 22.119], [3.759, 5.875, 22.119], [5.374, 1.361, 12.1], [9.009, 7.024, 22.54], [5.508, 9.829, 22.472], [5.416, 8.735, 18.964], [2.007, 4.582, 22.493], [5.511, 3.206, 21.025], [9.184, 5.719, 18.425], [8.043, 4.215, 13.516], [2.016, 8.88, 18.9], [0.259, 5.874, 22.118], [3.204, 6.725, 11.73], [3.758, 4.614, 20.54], [0.26, 0.618, 22.108], [8.726, 5.98, 15.546], [7.597, 7.372, 13.724], [8.969, 3.176, 18.857], [0.258, 4.616, 20.538], [5.509, 4.583, 22.493], [7.26, 4.616, 20.539], [0.964, 9.203, 16.733], [0.26, 2.093, 20.729], [9.012, 9.827, 22.473], [2.008, 7.024, 22.538], [3.793, 8.924, 16.808], [3.76, 7.338, 20.723], [0.259, 7.338, 20.721], [9.01, 8.453, 21.005], [8.718, 0.414, 17.66], [5.614, 0.701, 18.166], [2.011, 3.207, 21.025], [9.011, 1.767, 22.547], [7.259, 7.337, 20.722], [7.262, 2.092, 20.73], [0.854, 6.276, 16.438], [0.556, 1.31, 17.957], [0.488, 4.898, 18.277], [5.512, 1.767, 22.547], [2.011, 9.829, 22.473], [2.035, 6.039, 18.707], [9.014, 8.614, 18.796], [3.755, 9.863, 20.52], [6.357, 8.499, 13.439], [10.238, 7.22, 13.623], [7.843, 3.58, 16.51], [1.956, 2.409, 17.365], [3.845, 10.351, 14.08], [3.962, 6.325, 17.192], [7.521, 4.709, 15.073], [2.835, 0.826, 17.014], [1.158, 6.628, 14.692], [9.234, 8.358, 15.755]]}, "structure_after_r2SCAN": {"cell_angstrom": [10.5, 10.5, 28.0], "elements": "Si O O O O Si O Si O O O O O O O O Si O O O O Si Si O Si Si Si Si O O O O O O O O O Si O O O Si Si O O O Si O Si Si Si Si O O Si O O O O O O O Si Si O O Si Si O Si O O O O O O O Hf O O O O O O Hf Hf Hf Hf Hf Hf Hf O O Hf Hf Hf Hf Hf Hf Hf Hf Hf Hf O O O O O Hf O O O Hf O O Hf O O O O O O O O O O O O O Hf O O Hf O O O O O Hf O O O O O Al O O Al O O Al O Al O", "tags": "0000011001100101111111111000100010000001101111100111010010010100111111102211121211121211122221211111122122122111212211122212221222112222111221121111111111", "positions_angstrom": [[9.438, 1.567, 7.589], [3.667, 6.087, 7.748], [10.252, 8.343, 5.968], [7.912, 2.169, 7.742], [0.241, 3.894, 8.87], [10.526, 8.583, 12.348], [1.695, 5.498, 13.415], [0.986, 3.529, 7.497], [6.335, 0.138, 7.503], [6.88, 5.632, 11.572], [9.299, 9.49, 12.84], [3.45, 8.221, 9.272], [4.907, 9.695, 5.612], [1.807, 2.268, 10.361], [9.073, 8.654, 8.468], [0.751, 2.96, 12.711], [2.18, 5.564, 11.881], [7.726, 0.599, 11.27], [1.017, 5.615, 10.75], [3.082, 3.623, 16.604], [5.578, 8.002, 11.834], [6.369, 6.962, 10.868], [8.209, 0.207, 12.78], [2.316, 7.914, 14.871], [10.249, 5.019, 9.948], [6.342, 1.71, 7.859], [2.511, 9.424, 8.682], [1.383, 8.343, 6.172], [9.03, 1.46, 13.48], [2.467, 2.821, 7.619], [5.47, 8.047, 7.552], [5.261, 2.635, 7.042], [3.867, 9.961, 11.558], [9.355, 0.16, 6.808], [1.267, 4.969, 6.823], [10.402, 2.577, 6.733], [9.43, 6.233, 9.208], [3.481, 10.419, 6.023], [10.253, 1.352, 8.983], [1.686, 10.225, 9.774], [5.434, 6.491, 9.648], [2.72, 5.62, 6.502], [4.094, 0.694, 12.555], [7.11, 3.137, 11.134], [5.942, 1.654, 9.447], [5.897, 5.647, 15.147], [2.141, 2.858, 11.825], [7.583, 8.795, 6.223], [6.082, 9.27, 6.688], [6.529, 1.679, 10.948], [8.877, 7.387, 14.395], [9.103, 7.711, 9.74], [2.229, 6.995, 5.738], [1.52, 8.982, 12.692], [9.071, 9.065, 6.879], [2.196, 9.582, 5.453], [0.184, 0.73, 11.621], [1.453, 8.596, 7.778], [3.56, 4.339, 5.835], [7.647, 7.828, 10.396], [3.37, 10.364, 7.664], [10.228, 8.134, 10.841], [4.518, 7.212, 8.561], [3.714, 2.834, 6.522], [6.946, 10.162, 13.592], [9.259, 4.45, 11.089], [0.126, 1.509, 13.085], [7.828, 4.363, 11.848], [2.979, 1.818, 12.675], [0.812, 1.018, 10.144], [2.987, 4.189, 11.624], [3.457, 1.497, 5.592], [0.126, 9.999, 20.293], [3.63, 2.225, 20.501], [6.79, 8.674, 16.635], [0.293, 3.543, 16.552], [4.975, 8.118, 14.254], [7.129, 0.753, 21.881], [5.387, 3.86, 18.614], [7.125, 9.998, 20.294], [0.899, 0.846, 14.359], [6.66, 6.355, 17.528], [1.833, 3.48, 18.7], [5.377, 7.16, 22.312], [7.199, 4.596, 18.172], [3.628, 0.751, 21.88], [9.184, 2.376, 16.921], [6.903, 10.028, 18.126], [2.151, 7.614, 17.105], [1.877, 8.59, 20.777], [8.878, 3.343, 20.797], [8.876, 4.717, 22.266], [1.879, 1.903, 22.317], [8.39, 7.395, 17.09], [5.378, 8.59, 20.777], [0.009, 10.052, 18.114], [3.531, 8.389, 12.711], [2.235, 10.132, 15.21], [5.32, 7.266, 16.035], [3.566, 4.696, 18.092], [3.831, 10.255, 18.174], [7.127, 6.009, 21.891], [3.627, 6.01, 21.891], [5.429, 1.468, 12.118], [8.877, 7.158, 22.312], [5.376, 9.964, 22.244], [5.294, 8.857, 18.744], [1.875, 4.717, 22.266], [5.378, 3.341, 20.798], [9.055, 5.839, 18.219], [7.958, 4.177, 13.433], [1.886, 9.0, 18.693], [0.127, 6.009, 21.89], [3.154, 6.805, 11.688], [3.625, 4.749, 20.312], [0.128, 0.753, 21.88], [8.632, 6.062, 15.362], [7.638, 7.428, 13.446], [8.867, 3.3, 18.628], [0.126, 4.751, 20.31], [5.377, 4.718, 22.265], [7.128, 4.751, 20.311], [0.843, 9.263, 16.527], [0.128, 2.228, 20.501], [8.88, 9.962, 22.245], [1.876, 7.159, 22.31], [3.679, 9.004, 16.637], [3.628, 7.473, 20.495], [0.126, 7.472, 20.493], [8.878, 8.588, 20.777], [8.59, 0.534, 17.457], [5.478, 0.812, 17.91], [1.879, 3.342, 20.797], [8.878, 1.902, 22.319], [7.127, 7.472, 20.494], [7.129, 2.227, 20.502], [0.735, 6.326, 16.275], [0.412, 1.416, 17.71], [0.345, 4.986, 18.046], [5.38, 1.902, 22.319], [1.878, 9.964, 22.245], [1.892, 6.116, 18.534], [8.893, 8.733, 18.579], [3.623, 9.998, 20.292], [6.379, 8.562, 13.307], [10.273, 7.282, 13.506], [7.677, 3.689, 16.336], [1.805, 2.498, 17.094], [3.82, 10.414, 13.996], [3.838, 6.401, 17.036], [7.39, 4.818, 14.906], [2.697, 0.908, 16.807], [1.153, 6.613, 14.551], [9.126, 8.45, 15.559]]}, "run_times": ["melt and quench of 2 cells with the learned potential PET-MAD, 64 runs (154 atoms): 1,910 to 7,190 s each on 4 vCPUs (AMD EPYC, Intel Xeon).", "r²SCAN relaxation, 128 runs (154 atoms): 103 to 840 s each on 16 vCPUs (AMD EPYC, Intel Xeon).", "HSE06 single point, 4 runs (154 atoms): 361 to 595 s each on 16 vCPUs (AMD EPYC)."]}